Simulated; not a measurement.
{"formula": "Mn3GaC", "space_group": "Pm-3m", "property": "vacancy", "of": {"defect": "Mn vacancy", "charge": 0}, "method": {"name": "r²SCAN supercell, relaxed in a fixed cell", "program": "dft", "known_error": "In 25 pure metals the vacancy's energy was 0.3 eV from the measured one on average and up to 1.1 eV off; no alloy or metallic compound was checked, and of magnetic compounds only two oxides, whose O vacancies were 0.3 and 0.9 eV too high."}, "notes": ["It is in an antiferromagnetic supercell of 80 atoms that repeats every 11.2 Å.", "In the compound the chemical potential of Mn is at most its element's, and wherever it is lower, the vacancy costs less by as much.", "The remaining notes are on the crystal's structure and ground state.", "A non-collinear magnetic order, of which none was calculated, may be lower.", "r²SCAN can give a metal moments that are too large, or that the real one lacks, and can choose the wrong order.", "r²SCAN's large moments on Mn made several metals' volumes over 5% too large in our tests."], "caution": "The crystal's structure or ground state is in some doubt; see the notes after the results.", "structure": {"cell": {"a": 3.978}, "sites": [["Mn", "3c", 0, 0.5, 0.5], ["Ga", "1a", 0, 0, 0], ["C", "1b", 0.5, 0.5, 0.5]], "relaxed_in": "r²SCAN", "starting_structure": "a measured one from the Crystallography Open Database"}, "values": {"formation_energy_with_its_atom_put_in_its_element_eV": 1.34, "the_same_with_no_atom_moved_eV": 1.56, "element_as": "antiferromagnetic δ-Mn (space group Im-3m, lower in r²SCAN than its usual form)", "change_of_net_moment_muB": 4.1}, "ground_state": {"method": "r²SCAN", "program": "dft", "energy_above_hull_meV_per_atom": 0, "magnetic_order": "antiferromagnetic"}, "notes_on_the_results": {"notes": ["A magnetic order or a slight distortion makes its Mn atoms unlike, and this is the cheapest that was calculated.", "Relaxing moves the nearest atoms: 2 C by 0.07 Å inwards.", "A learned potential (PET-OMat) gave DFT its first guesses, and found no other low minimum by pushing the atoms around this vacancy. Also relaxed: another Mn, 0.29 eV higher (its largest move is C's 0.12 Å). That comparison is only on the relaxation's coarser k-points.", "The remaining notes are on the crystal's structure and ground state.", "Its volume ends 6% larger than in the measured structure from which it began, which is beyond the usual error.", "In its magnetic order, a distortion strains the crystal by up to 1.9% and shifts atoms by up to 0.03 Å, which is averaged out in the structure that is given."]}, "run_times": {"this_property": ["The learned potential PET-OMat, relaxations of a supercell with a vacancy (79 atoms, 2 defect positions): 32 s on 16 vCPUs (Intel Xeon).", "r²SCAN relaxation in a fixed cell, 3 runs (16 k-points, spin-polarised, 5 steps): from 83 s to 5.2 min (both of those: 79 atoms) on 16 vCPUs, summing to 8.1 min.", "r²SCAN single point, 4 runs (spin-polarised): from 14 s (10 atoms, 1,152 k-points) to 4.7 min (79 atoms, 144 k-points) on 16 vCPUs (AMD EPYC), summing to 6.4 min.", "r²SCAN single point (10 atoms, 128 k-points, spin-polarised): 11 s on 4 vCPUs (AMD EPYC).", "Together these used 4.0 vCPU-hours.", "Its runs, timed or not, include those on the perfect crystal, but not any shared ones behind its element's energy."]}}